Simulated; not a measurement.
{"property": "core-level binding energies and their shifts (XPS)", "surface": "bare diamond(100), with symmetric dimers (2×1)", "species": "AcOH (acetic acid), after a reaction on the surface. It is split into C2H3O2 (bonded to the surface's C) and H (bonded to the surface's C). Within the adsorbate 1 O–H bond opened.", "structure_from": "r²SCAN+rVV10 in our DFT code relaxed it, after a search with a learned potential. That search was for the whole adsorbate and met this product on the way, so other products may lie lower, and the barrier to it wasn't calculated. In that functional it lies at -4.48 eV from the clean slab and the free adsorbate.", "series": ["Core levels of the products of the adsorption of AcOH on the bare (100) faces of group IV, changing the crystal"], "slab": "The slab was cut from the bulk crystal, with 8 atomic layers and a back of H-ended dimers. The lowest 3 layers and their H are held. Here its cell has 130 C, 20 H and 2 O in all, on 1.01 nm², which makes 0.99 of the added species per nm².", "definition": "A binding energy is the energy that takes one electron out of that atom's core shell, with the other electrons relaxed and the nuclei held, as in the main line of an X-ray photoelectron spectrum (XPS). It counts from the clean face's vacuum level, with the substrate's own lines held where they are on the clean face, as spectra are aligned in practice. A measured spectrum counts from the sample's Fermi level, and so lies several eV lower, so it's the distances between the lines here, the substrate's included, that compare with one. A shift is this line less the other, so that a positive one is a higher binding energy. Its initial-state part is the change in the depth of the shell's Kohn–Sham level without a hole, and its final-state part is the rest, which is negative where the hole is better screened. Satellites, multiplets and vibrations are left out.", "method": "Plane-wave PAW DFT in VASP 6.6.1, in r²SCAN, HSE06 and PBEsol, all on that one structure, with a cutoff of 450 eV, real-space projectors, Gaussian smearing of 0.05 eV, a shifted 2×2 mesh, and the Coulomb kernel cut off across the vacuum. The PAW files are C, H and O. Each energy is the difference of two self-consistent total energies, with and without the hole (ΔSCF). The hole is spherical and has no spin, and the rest of the core is frozen. The runs have no spin. The electron leaves the slab. Our own classical correction turns the thin slab, with a hole in every cell, into a thick solid with one hole. It treats the hole as a charge in a layered dielectric (after Komsa and Pasquarello, Phys. Rev. Lett. 110, 095505, 2013), whose permittivity is the slab's own answer to a field in r²SCAN. With a hole the bands' fillings are held, with few or no empty bands, so VASP's warnings of too few bands and of their order are expected. The energy is minimised until a step gains under 3 meV, or for at most 16 steps (twice, if those still gain over 30), in PBEsol from the ground state's orbitals, and then in each other functional from the last one's. That aims at the state which grows out of the ground state, though where the hole pulls an empty level down, electrons can drift into it. HSE06 took one point of that mesh, plus r²SCAN's change from there to the whole mesh. Charges are Bader's, from critic2, and count the hole's own. They're only a rough guide to a shift, since a hole makes its atom's basin swell, and the border between two atoms of one element moves easily. So a species' gain of Bader electrons overstates what the hole draws from the slab, most of all where its atom is bonded to the surface. A bond here is a distance within about 0.4 Å of the sum of two covalent radii.", "scale": "The calculation gives only differences, so each functional is made to match one measured line of each element, which no shift depends on: O 1s at 539.9 eV in H2O gas (as given by Ozaki et al., 2016); C 1s at 290.84 eV in CH4 gas (as given by Wang and Chong, 2025).", "known_errors": "Our lab check was on bare and ended faces of Si, Ge, diamond and SiC, small organic molecules on Si and Ge, and bare III–V faces. r²SCAN missed 31 measured shifts between two lines of one element in one sample by 0.12 eV on average, or 25% of their mean size (HSE06 by 0.12 eV and PBEsol by 0.14 eV), and by 0.6 at most, and had the right sign in 24 of the 25 of 0.2 eV or more. It missed 6 distances between lines of unlike elements by 0.17 eV on average, or 0.06% (HSE06 by 0.16 eV and PBEsol by 0.24 eV), and by 0.3 at most. In a change of those from one species or surface to another it missed by 0.23 eV, or 25% of the changes' mean size. That met our own marks. On the molecules by which we chose the PAW files, r²SCAN's shifts differed on average from those of all-electron PySCF, whose whole core relaxes, by 0.03 eV for O (2%; 8 molecules; 0.05 eV in the final-state part alone) and 0.05 eV for C (1%; 10 molecules; 0.03 eV in the final-state part alone). In tests on a few insulators and semiconductors, a line moved by 0.03 eV on average and 0.16 at most with the holes twice as far apart, at the same coverage (21 holes, in PBEsol); by 0.03 eV on average and 0.10 at most with a thicker slab (9 holes, in PBEsol); by 0.01 eV on average and 0.08 at most with a finer k-mesh (15 holes, in PBEsol); by 0.03 eV on average and 0.13 at most with a cutoff of 600 eV and exact projectors (9 holes, in r²SCAN). No shift of a surface species from a free molecule was checked against measurements, and such a one also has the error of the face's vacuum level. The lines are for this coverage, and include the field of the species in the other cells. In three PBEsol tests outside metals, a quarter of the coverage moved a line by 0.14 to 0.37 eV, or 14 to 27% of the species' change to the vacuum level. A line also depends on its structure: bonds 0.02 Å shorter moved one molecule's Hf 4f by 0.22 eV.", "substrate": {"about": "Its own lines are of a hole on one atom near the clean slab's middle, which is only 3 Å under its outermost atoms, moved by their initial-state shifts to the mean of that element's atoms there.", "binding_energy_eV": {"C 1s": {"r²SCAN": 290.95, "HSE06": 291.0, "PBEsol": 291.06}}, "standard_deviation_of_those_atoms'_levels_in_r²SCAN_eV": {"C": 0.3}, "electronic_permittivity_in_the_slab's_middle_in_r²SCAN": 6.2, "change_of_the_vacuum_level_from_the_clean_face's_in_r²SCAN_eV": -0.32}, "lines": [{"line": "O 1s", "atom": "O1", "which_is": "O in C2H3O2, bonded to C, and to C of the surface", "atoms_like_it_with_itself": 2, "bond_lengths_ang": {"C": [1.48], "surface C": [1.45]}, "height_over_the_clean_face's_outermost_heavy_atom_ang": 1.5, "binding_energy_eV": {"r²SCAN": 537.5, "HSE06": 537.53, "PBEsol": 537.61}, "shifts": [{"from": "free AcOH's O bonded to C", "eV": {"HSE06": -0.67, "PBEsol": -0.65}, "initial-state_part_in_r²SCAN_eV": 1.67, "final-state_part_in_r²SCAN_eV": -2.36}], "in_r²SCAN": {"bader_charge_without_and_with_the_hole_e": [-0.99, -0.6], "species'_gain_of_bader_electrons_with_the_hole": 0.47, "range_of_the_like_atoms'_initial-state_shifts_from_this_one_eV": [0.0, 0.26], "correction_for_the_hole's_images_already_included_eV": 2.7}}, {"line": "C 1s", "atom": "C2", "which_is": "C in C2H3O2, bonded to 2 O and C, and to C of the surface", "atoms_like_it_with_itself": 1, "bond_lengths_ang": {"O": [1.45, 1.48], "C": [1.49], "surface C": [1.54]}, "height_over_the_clean_face's_outermost_heavy_atom_ang": 1.5, "binding_energy_eV": {"r²SCAN": 293.17, "HSE06": 293.33, "PBEsol": 293.18}, "shifts": [{"from": "the substrate's own line", "eV": {"r²SCAN": 2.22, "HSE06": 2.33, "PBEsol": 2.12}, "initial-state_part_in_r²SCAN_eV": 1.69, "final-state_part_in_r²SCAN_eV": 0.53}, {"from": "free AcOH's C bonded to 2 O and C", "eV": {"r²SCAN": -2.09, "HSE06": -2.15, "PBEsol": -1.99}, "initial-state_part_in_r²SCAN_eV": 0.57, "final-state_part_in_r²SCAN_eV": -2.66}], "in_r²SCAN": {"bader_charge_without_and_with_the_hole_e": [0.86, -0.13], "species'_gain_of_bader_electrons_with_the_hole": 0.71, "correction_for_the_hole's_images_already_included_eV": 2.74}}, {"line": "C 1s", "atom": "C3", "which_is": "C in C2H3O2, bonded to 3 H and C", "atoms_like_it_with_itself": 1, "bond_lengths_ang": {"H": [1.09, 1.09, 1.09], "C": [1.49]}, "height_over_the_clean_face's_outermost_heavy_atom_ang": 2.6, "binding_energy_eV": {"r²SCAN": 290.36, "HSE06": 290.35, "PBEsol": 290.33}, "shifts": [{"from": "the substrate's own line", "eV": {"r²SCAN": -0.59, "HSE06": -0.65, "PBEsol": -0.73}, "initial-state_part_in_r²SCAN_eV": -1.92, "final-state_part_in_r²SCAN_eV": 1.33}, {"from": "free AcOH's C bonded to 3 H and C", "eV": {"r²SCAN": -1.22, "HSE06": -1.26, "PBEsol": -1.23}, "initial-state_part_in_r²SCAN_eV": 0.3, "final-state_part_in_r²SCAN_eV": -1.52}], "in_r²SCAN": {"bader_charge_without_and_with_the_hole_e": [-0.02, -1.16], "species'_gain_of_bader_electrons_with_the_hole": 0.34, "correction_for_the_hole's_images_already_included_eV": 3.03}}, {"line": "C 1s", "atom": "C4", "which_is": "surface C bonded to 3 C, and to C of the species", "atoms_like_it_with_itself": 1, "bond_lengths_ang": {"C": [1.49, 1.52, 1.56], "species C": [1.54]}, "height_over_the_clean_face's_outermost_heavy_atom_ang": 0.0, "binding_energy_eV": {"r²SCAN": 290.38, "HSE06": 290.47, "PBEsol": 290.52}, "shifts": [{"from": "the substrate's own line", "eV": {"r²SCAN": -0.57, "HSE06": -0.53, "PBEsol": -0.54}, "final-state_part_in_r²SCAN_eV": 0.12}], "in_r²SCAN": {"bader_charge_without_and_with_the_hole_e": [0.02, -0.98], "correction_for_the_hole's_images_already_included_eV": 2.53}}, {"line": "C 1s", "atom": "C5", "which_is": "surface C bonded to H and 3 C", "atoms_like_it_with_itself": 1, "bond_lengths_ang": {"H": [1.09], "C": [1.51, 1.52, 1.6]}, "height_over_the_clean_face's_outermost_heavy_atom_ang": 0.1, "binding_energy_eV": {"r²SCAN": 290.25, "HSE06": 290.31, "PBEsol": 290.33}, "shifts": [{"from": "the substrate's own line", "eV": {"r²SCAN": -0.71, "PBEsol": -0.73}, "initial-state_part_in_r²SCAN_eV": -0.97, "final-state_part_in_r²SCAN_eV": 0.26}], "in_r²SCAN": {"bader_charge_without_and_with_the_hole_e": [0.0, -0.99], "correction_for_the_hole's_images_already_included_eV": 2.49}}, {"line": "C 1s", "atom": "C6", "which_is": "surface C bonded to 3 C, and to O of the species", "atoms_like_it_with_itself": 2, "bond_lengths_ang": {"C": [1.53, 1.55, 1.56], "species O": [1.45]}, "height_over_the_clean_face's_outermost_heavy_atom_ang": 0.1, "binding_energy_eV": {"r²SCAN": 291.66, "HSE06": 291.79, "PBEsol": 291.75}, "shifts": [{"from": "the substrate's own line", "eV": {"r²SCAN": 0.71, "HSE06": 0.79}, "initial-state_part_in_r²SCAN_eV": 0.65, "final-state_part_in_r²SCAN_eV": 0.06}], "in_r²SCAN": {"bader_charge_without_and_with_the_hole_e": [0.47, -0.51], "range_of_the_like_atoms'_initial-state_shifts_from_this_one_eV": [0.0, 0.23], "correction_for_the_hole's_images_already_included_eV": 2.52}}], "agreement_of_the_functionals": {"shifts_whose_sign_they_agree_on": 8, "shifts_whose_sign_they_disagree_on": 0, "their_mean_span": "0.10 eV, or 9% of the shifts' mean size"}, "clean_face's_top_atoms'_binding_energies_in_r²SCAN_eV": ["C bonded to 3 C, 0.0 Å deep: 289.79", "C bonded to 4 C, 0.7 Å deep: 290.90", "C bonded to 4 C, 1.7 Å deep: 290.50", "C bonded to 4 C, 1.5 Å deep: 291.21"], "structure": {"about": "In Å, with z along the outward normal. The atoms with lines are numbered, and the rest of the species and the slab's nearest atoms follow.", "cell_ang": [[10.062, 0.0, 0.0], [0.0, 10.062, 0.0], [0.0, 0.0, 21.0]], "atoms": ["O1 0.00 0.00 0.00", "C2 0.28 -1.46 -0.05", "C3 -0.34 -2.19 1.09", "C4 -0.20 -1.48 -1.52", "C5 2.23 0.20 -1.44", "C6 -0.21 0.08 -1.44", "O 1.69 -1.80 -0.12", "H 0.13 -1.88 2.02", "H -0.20 -3.26 0.96", "H -1.41 -1.96 1.13", "H 2.22 0.60 -0.44", "C 2.15 -1.40 -1.42", "C 1.00 -1.80 -2.35", "C 3.49 0.52 -2.22", "C -1.50 -1.84 -2.22", "C 1.00 0.54 -2.26", "C -1.50 0.52 -2.17", "C -1.49 -0.63 -3.24", "C 1.00 -0.61 -3.29", "C 3.47 -0.63 -3.24", "C 3.47 -1.83 -2.17", "C 4.75 0.04 -1.54", "C -2.77 0.02 -1.52", "C -2.77 -1.35 -1.54", "C 1.00 -3.18 -3.06", "C 0.99 1.86 -3.05", "C -1.52 -3.19 -3.02", "C 3.51 1.85 -3.03", "C -1.52 1.85 -3.01", "C -0.26 -0.62 -4.12", "C 2.25 -0.62 -4.12", "C 4.75 -1.34 -1.53", "C -0.26 -3.18 -3.97", "C 2.25 1.86 -3.97"]}, "run_times": ["the ground state of a slab in VASP, in PBEsol and then r²SCAN, with its answer to a field (152 atoms): 488 s on 16 vCPUs (AMD EPYC).", "the ground state of a slab in VASP, in PBEsol and then r²SCAN and then HSE06 (152 atoms): 1,065 s on 16 vCPUs (AMD EPYC).", "a core hole of a slab in VASP, in PBEsol and then r²SCAN, 6 runs (152 atoms): 239 to 331 s each on 16 vCPUs (AMD EPYC, Intel Xeon).", "a core hole of a slab in VASP, in PBEsol and then r²SCAN and then HSE06, 6 runs (152 atoms): 480 to 798 s each on 16 vCPUs (AMD EPYC, Intel Xeon)."]}